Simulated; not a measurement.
{"material": "amorphous Hf₀.₆Ta₀.₄O₂.₂ on 4H-SiC", "family": "amorphous insulators on GaN and silicon carbide", "design": {"channel": "4H-SiC", "host": "Hf", "guest": "Ta", "share": 0.4, "nitrogen": 0}, "what": "one cell of amorphous Hf₀.₆Ta₀.₄O₂.₂", "formula": "Hf18Ta12O66", "method": "Quenched from the melt with the learned potential PET-MAD, which also gave the vibrations, and relaxed with its cell in r²SCAN (our DFT code). The gap with vibrations is from one snapshot, so its difference from the gap at rest is noisy. A gap is at Γ. It passes over one filled level for every 20 anions, and up to as many empty ones that are spread over fewer than ten atoms. The optical permittivity is from r²SCAN in VASP.", "check_against_measurements": {"summary": "Barriers for holes were compared with 18 photoemission values from three groups, mostly of simple oxides on GaN. A change of insulator within one group's values was 0.63 eV off, against 1.03 eV for predicting no change, but among the metal oxides alone it was hardly better than predicting no change. Barriers for electrons failed the same check (1.6 eV off, no better than no change), and oxynitrides, the interface's own dipole and the other properties are unchecked.", "properties": {"barrier for holes": {"bar": "missed, with an error in a change of 0.63 eV, where 0.5 was allowed and predicting no change gives 1.03", "least_change_taken_as_resolved": "0.65 eV"}}, "failed": {"barrier for electrons": "an error in a change of 1.63 eV, against a bar of 0.50 and 1.60 for predicting no change"}}, "known_limit": "Against 12 measured cases on GaN and SiC, ten of this method's conduction edges were within about 0.8 eV, as often high as low. MgO's was about 3 eV too low, and that of an oxide of Al and Ti 1.5 eV too high. So a change in the barrier for electrons between insulators was no better than predicting none.", "caveats": ["By our own rule, a cell is partly crystallised if its cations' strongest Bragg peak is over half a perfect crystal's. Glassy ones have 0.15 to 0.4 of it, and some lie between.", "The hybrid's gaps of these glasses can miss those of real films by about 2 eV either way. Silica's is 9.9 eV against a measured 8.9 (Afanas'ev and Stesmans, 2000), and MgO's barriers on GaN are 2.3 eV for holes and 0.1 for electrons, against a measured 1.2 and 2.8 (Supardan and colleagues, 2019)."], "quench_ps": 14.4, "partly_crystallised": false, "density_g_cm3": 8.283, "optical_permittivity_zz": 4.129, "gap_ev": {"r2scan": 3.963, "hse06": 5.04, "dielectric_dependent_pbe0": 5.735, "dielectric_dependent_pbe0_with_vibrations": 5.715}, "cations": {"Hf": {"anions_around": 6.611, "median_bond_angstrom": 2.119}, "Ta": {"anions_around": 6.167, "median_bond_angstrom": 1.997}}, "largest_force_left_ev_angstrom": 0.049, "structure_from_learned_potential": {"lattice_angstrom": [[10.89, 0.0, 0.0], [0.0, 10.89, 0.0], [0.0, 0.0, 10.89]], "sites_fractional": [["O", 0.182, 0.5544, 0.0794], ["Hf", 0.2595, 0.2985, 0.346], ["O", 0.2609, 0.1533, 0.7313], ["O", 0.5052, 0.1507, 0.7647], ["Hf", 0.6154, 0.0505, 0.0753], ["O", 0.0399, 0.7402, 0.1745], ["O", 0.0865, 0.798, 0.6833], ["Ta", 0.352, 0.6266, 0.3598], ["O", 0.8584, 0.6948, 0.9659], ["O", 0.1111, 0.7282, 0.949], ["O", 0.0361, 0.4299, 0.6477], ["O", 0.7876, 0.3684, 0.7286], ["O", 0.0784, 0.324, 0.3063], ["O", 0.2688, 0.2722, 0.1462], ["Hf", 0.9222, 0.6724, 0.3326], ["Hf", 0.398, 0.2339, 0.6176], ["O", 0.5695, 0.3253, 0.6316], ["O", 0.3418, 0.3922, 0.6854], ["Ta", 0.7322, 0.8105, 0.959], ["O", 0.595, 0.7141, 0.0207], ["O", 0.1943, 0.9598, 0.1615], ["O", 0.8971, 0.991, 0.4249], ["Ta", 0.8672, 0.4255, 0.5742], ["Hf", 0.999, 0.6021, 0.0398], ["Hf", 0.0694, 0.6164, 0.5936], ["O", 0.4349, 0.1224, 0.9997], ["O", 0.5958, 0.9491, 0.9112], ["O", 0.7231, 0.8054, 0.7839], ["O", 0.3274, 0.7821, 0.4154], ["O", 0.6982, 0.5092, 0.043], ["O", 0.0405, 0.7531, 0.4485], ["O", 0.7115, 0.5238, 0.5339], ["Ta", 0.3917, 0.8949, 0.5379], ["Hf", 0.6241, 0.9653, 0.7226], ["O", 0.7576, 0.3105, 0.4755], ["Ta", 0.6352, 0.6117, 0.18], ["O", 0.4531, 0.2835, 0.4222], ["O", 0.3003, 0.7153, 0.1933], ["Ta", 0.6508, 0.2726, 0.7796], ["O", 0.2897, 0.877, 0.9425], ["O", 0.5733, 0.5987, 0.7231], ["O", 0.2453, 0.3653, 0.9354], ["O", 0.3408, 0.7533, 0.6463], ["O", 0.2251, 0.9567, 0.5314], ["Ta", 0.9593, 0.3454, 0.1827], ["O", 0.8854, 0.6135, 0.6598], ["O", 0.4302, 0.9399, 0.7186], ["O", 0.4677, 0.4899, 0.0748], ["Ta", 0.1936, 0.7996, 0.0978], ["Hf", 0.7164, 0.687, 0.6242], ["Ta", 0.1102, 0.2526, 0.9623], ["O", 0.0247, 0.2356, 0.8227], ["O", 0.2265, 0.2539, 0.5176], ["O", 0.4534, 0.9922, 0.1752], ["O", 0.5099, 0.6678, 0.2807], ["Hf", 0.3572, 0.0504, 0.8483], ["Ta", 0.5157, 0.0896, 0.345], ["O", 0.6813, 0.199, 0.9734], ["Hf", 0.369, 0.563, 0.6514], ["O", 0.7361, 0.1263, 0.7203], ["Hf", 0.0513, 0.9192, 0.5442], ["Hf", 0.2328, 0.7528, 0.8027], ["O", 0.4333, 0.0722, 0.5197], ["O", 0.5549, 0.2079, 0.199], ["Ta", 0.3138, 0.087, 0.1314], ["Hf", 0.0952, 0.2435, 0.6495], ["O", 0.2357, 0.5699, 0.4933], ["Hf", 0.7063, 0.908, 0.4234], ["Hf", 0.5993, 0.4022, 0.448], ["Hf", 0.8304, 0.1229, 0.543], ["O", 0.7835, 0.7398, 0.4486], ["O", 0.1902, 0.5888, 0.7309], ["O", 0.7977, 0.2992, 0.184], ["O", 0.0043, 0.4099, 0.0163], ["Hf", 0.64, 0.3377, 0.0917], ["O", 0.9368, 0.527, 0.203], ["O", 0.4652, 0.5464, 0.4803], ["Ta", 0.3022, 0.4407, 0.083], ["O", 0.2097, 0.1069, 0.9718], ["O", 0.5102, 0.9154, 0.3902], ["O", 0.7666, 0.7078, 0.2201], ["O", 0.3103, 0.4655, 0.2712], ["Hf", 0.542, 0.5666, 0.9004], ["O", 0.9501, 0.5293, 0.4461], ["O", 0.7766, 0.941, 0.0537], ["O", 0.7712, 0.9429, 0.6005], ["O", 0.5683, 0.382, 0.8939], ["O", 0.0173, 0.1995, 0.0996], ["O", 0.006, 0.0746, 0.6324], ["O", 0.5827, 0.8298, 0.579], ["O", 0.3757, 0.6213, 0.86], ["O", 0.6649, 0.0068, 0.2562], ["O", 0.632, 0.4564, 0.2684], ["O", 0.9538, 0.2659, 0.5319], ["O", 0.6568, 0.0989, 0.46], ["O", 0.3252, 0.1254, 0.3064]]}, "structure_after_r2scan": {"lattice_angstrom": [[10.755, 0.189, 0.056], [0.189, 11.026, 0.417], [0.056, 0.417, 10.907]], "sites_fractional": [["O", 0.1973, 0.5891, 0.061], ["Hf", 0.2572, 0.2957, 0.3389], ["O", 0.267, 0.1429, 0.7307], ["O", 0.5112, 0.1444, 0.763], ["Hf", 0.6141, 0.0439, 0.0788], ["O", 0.027, 0.744, 0.1715], ["O", 0.0806, 0.7949, 0.6791], ["Ta", 0.3429, 0.6308, 0.3632], ["O", 0.8509, 0.6906, 0.9637], ["O", 0.0901, 0.7576, 0.9467], ["O", 0.037, 0.4288, 0.6489], ["O", 0.7867, 0.3632, 0.7307], ["O", 0.0724, 0.3094, 0.3117], ["O", 0.2651, 0.2787, 0.1422], ["Hf", 0.9197, 0.675, 0.3282], ["Hf", 0.4014, 0.2364, 0.6174], ["O", 0.57, 0.325, 0.6318], ["O", 0.3355, 0.388, 0.6875], ["Ta", 0.718, 0.804, 0.9599], ["O", 0.5836, 0.7041, 0.0158], ["O", 0.1927, 0.9611, 0.1552], ["O", 0.8993, 0.0082, 0.4227], ["Ta", 0.8689, 0.4253, 0.5758], ["Hf", 0.0011, 0.6111, 0.0415], ["Hf", 0.0611, 0.6193, 0.5982], ["O", 0.4404, 0.1245, 0.9965], ["O", 0.5967, 0.9529, 0.9084], ["O", 0.7053, 0.7942, 0.7843], ["O", 0.3724, 0.7706, 0.4308], ["O", 0.6969, 0.5015, 0.0334], ["O", 0.0292, 0.7597, 0.4469], ["O", 0.7113, 0.5292, 0.5238], ["Ta", 0.3945, 0.8991, 0.5431], ["Hf", 0.6292, 0.9663, 0.7174], ["O", 0.7626, 0.3151, 0.4802], ["Ta", 0.631, 0.5933, 0.1743], ["O", 0.4603, 0.2828, 0.418], ["O", 0.2732, 0.7241, 0.2191], ["Ta", 0.6531, 0.2642, 0.784], ["O", 0.2897, 0.8685, 0.9416], ["O", 0.5669, 0.5932, 0.7125], ["O", 0.2513, 0.381, 0.9342], ["O", 0.3391, 0.7557, 0.6561], ["O", 0.2246, 0.9472, 0.511], ["Ta", 0.9602, 0.3453, 0.1828], ["O", 0.8766, 0.6106, 0.662], ["O", 0.4358, 0.9357, 0.7208], ["O", 0.471, 0.4763, 0.0728], ["Ta", 0.1852, 0.8074, 0.0934], ["Hf", 0.7095, 0.6842, 0.618], ["Ta", 0.123, 0.2628, 0.9663], ["O", 0.037, 0.2422, 0.8288], ["O", 0.2314, 0.2633, 0.5174], ["O", 0.4514, 0.9687, 0.1601], ["O", 0.4965, 0.6435, 0.2649], ["Hf", 0.3675, 0.0407, 0.8545], ["Ta", 0.5224, 0.1093, 0.3565], ["O", 0.6859, 0.1923, 0.9713], ["Hf", 0.3628, 0.5587, 0.6557], ["O", 0.7445, 0.1235, 0.7215], ["Hf", 0.0469, 0.9198, 0.5373], ["Hf", 0.2237, 0.745, 0.8058], ["O", 0.4294, 0.0764, 0.528], ["O", 0.541, 0.2053, 0.1892], ["Ta", 0.3213, 0.0816, 0.1343], ["Hf", 0.1022, 0.2385, 0.6543], ["O", 0.2277, 0.5827, 0.5007], ["Hf", 0.7165, 0.9239, 0.4287], ["Hf", 0.5992, 0.4078, 0.4507], ["Hf", 0.8383, 0.1303, 0.5483], ["O", 0.7808, 0.7513, 0.4403], ["O", 0.1822, 0.5877, 0.7406], ["O", 0.7996, 0.2946, 0.1769], ["O", 0.0227, 0.4225, 0.0228], ["Hf", 0.6389, 0.3299, 0.0835], ["O", 0.9436, 0.5244, 0.2058], ["O", 0.4567, 0.5327, 0.4847], ["Ta", 0.3006, 0.451, 0.0792], ["O", 0.2209, 0.1141, 0.9732], ["O", 0.5104, 0.937, 0.3917], ["O", 0.7577, 0.6842, 0.2206], ["O", 0.2969, 0.4662, 0.2682], ["Hf", 0.5471, 0.5619, 0.894], ["O", 0.9534, 0.5354, 0.4489], ["O", 0.7597, 0.9169, 0.0679], ["O", 0.7875, 0.9426, 0.6063], ["O", 0.5696, 0.3793, 0.8887], ["O", 0.024, 0.2062, 0.1014], ["O", 0.0173, 0.0727, 0.6295], ["O", 0.5918, 0.8415, 0.5764], ["O", 0.374, 0.6101, 0.8618], ["O", 0.67, 0.0268, 0.2633], ["O", 0.6333, 0.4378, 0.265], ["O", 0.9593, 0.2714, 0.5386], ["O", 0.6582, 0.1075, 0.4741], ["O", 0.3329, 0.1237, 0.3054]]}, "run_times": ["r²SCAN and HSE06 on the channel's crystal in our DFT code (8 atoms): 8 s on 16 vCPUs (Intel Xeon).", "melt, quench and vibrations of the glass with PET-MAD, 6 runs (96 atoms): 2,324 to 2,488 s each on 4 vCPUs (AMD EPYC).", "r²SCAN relaxation of the glass in our DFT code, 6 runs (96 atoms): 133 to 468 s each on 16 vCPUs (AMD EPYC, Intel Xeon).", "levels of the glass in our DFT code, once with HSE06 and twice with dielectric-dependent PBE0, 6 runs (96 atoms): 323 to 641 s each on 16 vCPUs (AMD EPYC, Intel Xeon).", "melt and quench of the insulator on the channel with PET-MAD, 10 runs (276 atoms): 741 to 1,582 s each on 16 vCPUs (AMD EPYC, Intel Xeon).", "r²SCAN relaxation of the stack in our DFT code, 10 runs (372 atoms): 220 to 579 s each on 16 vCPUs (AMD EPYC, Intel Xeon)."]}